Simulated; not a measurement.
{"formula": "RbYCl4", "space_group": "C2/c", "property": "refractive index and optical absorption", "method": {"name": "r²SCAN+rVV10 by independent particles, moved to HSE06's gap, without excitons, local fields, phonons or spin–orbit coupling", "program": "dft", "known_error": "In our tests on 54 crystals with direct gaps over 1.2 eV, it missed the refractive index measured below the gap by 3% on average, while Abbe numbers were about a quarter too high, and absorption near the edge was often only half the measured."}, "notes": ["The onsets rest on HSE06's gap, which is too narrow in such halides, and leave out excitons, which lower a real edge and so take back part of that error. In our tests on five, that gap lay from 1.5 eV under the measured edge of absorption to 0.3 above it.", "Coordinates of k are in the reciprocal axes of the conventional cell.", "The remaining notes are on the crystal's structure and ground state.", "The gap of a halide in r²SCAN+rVV10 is typically 25 to 35% too narrow, by our tests."], "values": {"refractive_index_at_long_wavelengths": 1.66, "electronic_permittivity": 2.76, "refractive_index_at_589_nm": 1.69, "refractive_index_at_589_nm_by_polarisation": {"at 61° from c": 1.66, "along b": 1.69, "at 26° from a": 1.7}, "birefringence_at_long_wavelengths": 0.038, "birefringence_at_589_nm": 0.042, "abbe_number": 42, "onset_of_direct_absorption_at_1_per_μm_eV": 6.16, "onset_above_band_gap_eV": 0.23, "onset_of_direct_absorption_at_10_per_μm_eV": 6.53, "direct_absorption_at_589_nm_per_μm": 0, "efficiency_of_an_ideal_solar_cell_0.5_μm_thick_by_direct_absorption_percent": 0.0}, "structure": {"cell": {"a": 9.487, "b": 14.376, "c": 6.738, "beta": 124.96}, "sites": [["Rb", "4e", 0, 0.1343, 0.25], ["Y", "4e", 0, 0.588, 0.25], ["Cl", "8f", 0.1593, 0.2891, 0.6818], ["Cl", "8f", 0.2068, 0.461, 0.2162]], "relaxed_in": "r²SCAN+rVV10", "starting_structure": "a calculated one from the Alexandria database"}, "ground_state": {"method": "r²SCAN+rVV10", "program": "dft", "energy_above_hull_meV_per_atom": 52, "magnetic_order": "none"}, "notes_on_the_results": {"notes": ["Every transition is moved up by 0.91 eV, which makes the least direct gap 5.93 eV, as in HSE06. That is also its band gap.", "The transition across r²SCAN+rVV10's least direct gap, at the zone-boundary point k = (0, 1, 0), is forbidden or nearly so: its Kane energy 2|p|²/m is under 0.01 eV. The first transition at that point whose mean Kane energy is 1 eV or more lies 1.09 eV higher.", "Some polarisation reaches 1 per μm at 6.12 eV, and at 6.37 eV all of them do, a spread of 0.25 eV. The first polarisation lies at 20° from c and the last at 54° from c, 74° apart. In between, the strongest absorption falls back to 1.0 per μm, at 6.24 eV.", "Up to 13 eV, the mean ε₂, smoothed by 0.1 eV, has peaks of 3.1 at 7.1 eV and 3.8 at 9.4 eV.", "The remaining notes are on the crystal's structure and ground state.", "Another structure of this formula, one built by analogy with a form of NaYCl₄, in space group P-1, lies 33 meV per atom below the crystal."]}, "run_times": {"this_property": ["HSE06 single point with band energies (12 atoms, 16 k-points, bands at 2 k-points): 14 s on 16 vCPUs (AMD EPYC).", "r²SCAN+rVV10 single point with independent-particle optics (12 atoms, 54 k-points, 124 bands, k·p interpolation between the k-points): 31 s on 4 vCPUs (AMD EPYC).", "r²SCAN+rVV10 single point with independent-particle optics (12 atoms, 54 k-points, 1 k-point for the optics, 46 empty bands): 22 s on 4 vCPUs (AMD EPYC).", "Together these used 7.3 vCPU-minutes."]}}